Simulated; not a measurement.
{"formula": "NiAu14In", "space_group": "Amm2", "property": "Bader charges", "method": {"name": "r²SCAN, with Bader's analysis of the density", "program": "our DFT code", "known_error": "In our tests on over 100 crystals, our DFT code's and VASP's mean charges of an element differed by 0.01 e in the median, and by about 0.3 e at most, in perchlorates, where our DFT code's match a calculation with all the electrons."}, "notes": ["Sites are numbered by element in the order of the structure's list, and are given only where an element's atoms differ by 0.05 e or more.", "A Bader charge is not an oxidation state: in a salt it's usually smaller, and in an alloy it also counts how the atoms share the space.", "Our own script averages the atoms' charges, and gives any maximum of the density on a bond between two like atoms of a non-metal or metalloid to those atoms.", "Electrons between the atoms, as in an electride, count as an atom's unless the density has a maximum there.", "The values leave out spin–orbit coupling."], "values": {"mean_charges_e": {"Ni": 0.25, "Au": -0.08, "In": 0.9}, "charges_of_unlike_sites_e": {"Au1": -0.03, "Au2": -0.02, "Au3": -0.04, "Au4": -0.05, "Au5": -0.22, "Au6": -0.01, "Au7": -0.12}, "mean_basin_volumes_Å3": {"Ni": 12.5, "Au": 17.8, "In": 14.9}}, "structure": {"cell": {"a": 9.579, "b": 5.749, "c": 10.063}, "sites": [["Ni", "2a", 0, 0, 0], ["Au", "2b", 0.5, 0, 0.1624], ["Au", "2b", 0.5, 0, 0.6632], ["Au", "4c", 0.2442, 0, 0.8323], ["Au", "4c", 0.253, 0, 0.3297], ["Au", "4d", 0, 0.2479, 0.2499], ["Au", "4e", 0.5, 0.2491, 0.9144], ["Au", "8f", 0.2426, 0.2466, 0.0788], ["In", "2a", 0, 0, 0.4978]], "relaxed_in": "r²SCAN", "starting_structure": "a calculated one from the Alexandria database"}, "ground_state": {"method": "r²SCAN", "program": "our DFT code", "energy_above_hull_meV_per_atom": 29, "magnetic_order": "none"}, "run_times": {"this_property": ["Our DFT code, r²SCAN single point with Bader charges (16 atoms, 768 k-points): 85 s on 16 vCPUs (Intel Xeon)."]}}